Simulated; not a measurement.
{"formula": "NiTiTeO6", "space_group": "P-31c", "property": "altermagnetism and spin splitting", "method": {"name": "r²SCAN+U (U = 2.4 eV on Ni and 1.4 eV on Ti)", "program": "dft", "known_error": "Its classing of a given order agreed with a second analysis for all 137 antiferromagnets in our tests, and r²SCAN overstated the largest splitting by 40% in the one metal that we set against photoemission (Yang et al., arXiv:2405.12575)."}, "notes": ["These values belong to the calculated collinear order, which may well not be the real one, and another order would have others.", "In the calculated order, spins are opposed in all of the Ni–Ni pairs at 4.42 Å and in none at 5.07 Å. The real crystal's pattern can be another.", "A mean splitting is over a k-mesh with points where symmetry allows no splitting, which in our tests made it typically 5% too low, and can hide most of a small one.", "The remaining notes are on the crystal's structure and ground state.", "In our tests on oxides of divalent Mn or Ni, the gap in r²SCAN with a U was mostly too narrow, by up to 1.8 eV.", "r²SCAN+U can choose the wrong magnetic order, or give one to a crystal that really has none."], "structure": {"cell": {"a": 5.072, "c": 8.847}, "sites": [["Ni", "2b", 0, 0, 0], ["Ti", "2c", "1/3", "2/3", 0.25], ["Te", "2d", "2/3", "1/3", 0.25], ["O", "12i", 0.0059, 0.3554, 0.6324]], "relaxed_in": "r²SCAN+U (U = 2.4 eV on Ni and 1.4 eV on Ti)", "starting_structure": "a calculated one from the Alexandria database"}, "values": {"is_altermagnet": true, "largest_spin_moment_within_a_sphere_μB": 1.76, "wave_type": "g", "mean_splitting_in_the_top_1_eV_of_filled_states_eV": 0.018, "mean_splitting_in_the_bottom_1_eV_of_empty_states_eV": 0.009, "largest_splitting_in_those_filled_states_eV": 0.111, "is_clearly_below_other_sorts_of_order": null, "best_other_order_less_best_altermagnet_meV_per_magnetic_atom": 0.9}, "ground_state": {"method": "r²SCAN+U", "program": "dft", "energy_above_hull_meV_per_atom": 56, "magnetic_order": "antiferromagnetic"}, "notes_on_the_results": {"notes": ["It is an altermagnet, of g-wave type. No translation or inversion takes one spin's atoms to the other's, but a twofold rotation does. So the two spins' bands are split, with a sign that changes across four surfaces through Γ. Of the orders that were searched, the best that isn't an altermagnet lies 0.9 meV per Ni higher. That compares the best order of each sort on the structure and k-points of the search's rougher runs, and so leaves out what each gains by relaxing. An order that alternates from cell to cell is no altermagnet. For each of the 3 distinct ways to double the cell, the one that is most like this order was also run, with no atom moved from this order's own relaxed structure. The lowest of those, which alternates across the (101) planes, lies 1.5 meV per Ni higher. The energy that is given for the best other order counts the lowest of the doubled cells too.", "The splittings leave out spin–orbit coupling, and are between each band and the same band of the other spin at its k-point. The largest splitting found in the top 1 eV of the filled states is 0.11 eV, between −0.72 and −0.61 eV from the valence top, at a point near k = (0.46, −0.12, 0.13). Bands are paired in order of energy, which understates a splitting where they cross. Here k is in the reciprocal axes of the conventional cell."]}, "run_times": {"this_property": ["r²SCAN+U single point, 4 runs (spin-polarised): from 9 s (18 atoms, 144 k-points) to 46 s (36 atoms, 72 k-points) on 16 vCPUs (AMD EPYC), summing to 2.0 min."]}}